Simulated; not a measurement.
{"property": "XPS core-level shifts at a defect", "host": "crystalline InGaZnO₄, with Ga and Zn ordered in rows", "formula": "InGaZnO4", "space_group": "P2/m", "defect": "Li on a site of Zn next to a vacancy of O", "symbol": "Li_Zn–v_O(-1)", "charge": -1, "series": ["Core-level shifts of Li in crystalline InGaZnO₄, with Ga and Zn ordered in rows", "Core-level shifts of the host's atoms around a guest on a site of Zn next to a vacancy of O in crystalline InGaZnO₄, with Ga and Zn ordered in rows"], "method": "Every value is calculated by DFT, and not measured, in the plane-wave PAW program VASP 6.6.1. The cell has 168 sites, on a lattice from r²SCAN in our DFT code, with one mean-value k-point, a cutoff of 410 eV, a finer grid for the density than usual and the PAW files Ga_d_GW, In_d, Li_GW, O and Zn. The start is the lowest state of this charge in an earlier search of many sites, shapes and spins, in r²SCAN and HSE06. Its relaxation is in the meta-GGA r²SCAN, as a closed shell. That state's bonds, charges and core levels are used to choose at most three atoms, within 5.5 Å of the defect. On that structure, r²SCAN, the screened hybrid HSE06 and the GGA PBEsol give each one's binding energy as the difference of two total energies (ΔSCF), without and with a whole core hole. Its electron leaves the cell, the valence electrons relax, and the atoms and the other core electrons are held. The hole has no spin, and there is no spin–orbit coupling. Such an energy holds a constant of the PAW file, so only its shift is given, from a reference in the same supercell. Our own code aligns each cell with the perfect one by its far atoms' core levels, and takes out the potential of a charged defect's images, as Kumagai and Oba's point charges (Phys. Rev. B 89, 195205) in the crystal's calculated static permittivity. Bader charges are from critic2, with the smooth valence density summed in the whole density's basins, so they can differ from all-electron ones. The warm-ups start from neutral atoms' density, which in a charged cell draws a harmless warning from VASP's mixer (BRMIX).", "definitions": "A positive shift is to a higher binding energy. It's that between two peaks of one sample, with one Fermi level, in the limit of few defects. A defect that moves the Fermi level also moves all the peaks together, which isn't counted. A charged defect's own potential is counted, with no screening by free carriers or by a nearby defect of the other sign. The initial-state part is from the Kohn–Sham core level in the ground state, and the screening part is the rest, which is negative where the electrons screen the hole better than at the reference. The final state is the one that an SCF with a closed shell reached, and there are no satellites, widths or intensities. Few atoms lie beside a dilute defect, so a shift doesn't show that its peak could be seen. A small v is a vacancy.", "lab_check": "This method missed its lab check, whose mark was a mean miss of 25%. On 36 shifts of a host's atom with one or two known bonds changed, r²SCAN's mean miss was 0.63 eV, or 56% of the measured shifts' mean size (59% in HSE06 and 52% in PBEsol). Of the 34 that were measured at 0.3 eV or more, it gave 33 the right sign and 1 almost no shift, but it gave the smaller shift of Si–H in silicon the wrong sign. All are lines of O, C, Si, Ge or As, so no metal's line was checked, and none was measured at a lone defect in a bulk crystal. They are of the same bond at a surface, at an interface or in a film, where its strain, screening and charge differ. Our shift was too large in 13 of the 14 where our defect was charged (mostly O–H), and too small in 15 of the 22 where it was neutral. On 6 shifts between two forms of a guest, mostly in heavily doped or implanted samples, r²SCAN's mean miss was 2.55 eV (89%), with every sign right. Most of that miss is from two shifts in SiO₂ between forms of opposite charge, which it made about 2.5 times too large.", "known_error": "In our tests in r²SCAN, a cell about twice as large moved 35 shifts at 16 charged defects by a mean 0.02 eV (1.5% of their mean size) and at most 0.08, and 12 shifts at 6 neutral ones by a mean 0.04 eV (6%) and at most 0.15, at a deep defect in silicon. A cutoff of 600 eV with harder PAW files for the light elements moved 20 shifts by a mean 0.01 eV (0.7%). Like atoms' core levels in the perfect cells differ by up to 0.04 eV, and mostly by under 0.01, so a shift of under 0.1 eV means little. Searching 61 defects again, with three times the random moves, found a lower state at 7 of their 183 stable charges (4%).", "notes": ["Any electrons in the empty site are counted in its neighbours' Bader charges, and can be shared out unevenly among like atoms, so only their sum is reliable."], "lines": [{"line": "Li 1s", "atom": "Li1", "which": "the defect's own Li", "neighbours_in_r²SCAN": "4 O at 1.92 to 2.05 Å", "Bader_charge_in_r²SCAN_e": 0.86, "against": "the line of Li_Zn(-1) in the same crystal", "shift_eV": {"r²SCAN": 0.27, "HSE06": 0.24, "PBEsol": 0.27}, "agreement_between_methods": "The three methods agree on the sign. They span 0.03 eV, or 12% of their mean size.", "parts_in_r²SCAN_eV": {"initial_state": 0.39, "screening": -0.12}, "alignment_and_images_included_in_r²SCAN_eV": 0.0, "reference_sites_in_r²SCAN": [{"neighbours": "5 O at 1.95 to 2.45 Å", "Bader_charge_e": 0.86}]}, {"line": "O 1s", "atom": "O2", "which": "the O whose bonds the defect changes most, or one of several such, which is on or near a site of its own, 1.9 Å from the nearest part of the defect", "neighbours_in_r²SCAN": "2 Ga at 1.86 to 2.10 Å, 1 Li at 1.92 Å and 1 Zn at 1.95 Å", "Bader_charge_in_r²SCAN_e": -1.34, "against": "the line of O on the same kind of site in the perfect crystal", "shift_eV": {"r²SCAN": -0.69, "HSE06": -0.71, "PBEsol": -0.67}, "shift_from_the_mean_line_of_all_its_sites_eV": {"r²SCAN": -0.62, "HSE06": -0.65, "PBEsol": -0.57}, "agreement_between_methods": "The three methods agree on the sign. They span 0.04 eV, or 6% of their mean size.", "parts_in_r²SCAN_eV": {"initial_state": -0.74, "screening": 0.05}, "alignment_and_images_included_in_r²SCAN_eV": -0.32, "reference_sites_in_r²SCAN": [{"is_this_atom's": true, "share": 0.25, "neighbours": "2 Ga at 1.88 to 2.15 Å and 2 Zn at 1.97 to 1.98 Å", "Bader_charge_e": -1.3, "shift_from_the_mean_eV": 0.07}, {"share": 0.25, "neighbours": "2 Ga at 1.89 to 1.90 Å and 2 Zn at 1.99 to 2.34 Å", "Bader_charge_e": -1.3, "shift_from_the_mean_eV": 0.27}, {"share": 0.25, "neighbours": "1 Zn at 1.98 Å and 3 In at 2.15 to 2.17 Å", "Bader_charge_e": -1.28, "shift_from_the_mean_eV": -0.24}, {"share": 0.25, "neighbours": "1 Ga at 1.94 Å and 3 In at 2.21 to 2.23 Å", "Bader_charge_e": -1.3, "shift_from_the_mean_eV": -0.1}]}, {"line": "In 3d", "atom": "In5", "which": "the In whose bonds the defect changes most, or one of several such, which is on or near a site of its own, 2.0 Å from the nearest part of the defect", "neighbours_in_r²SCAN": "5 O at 2.22 to 2.27 Å", "Bader_charge_in_r²SCAN_e": 1.47, "against": "the line of In on the same kind of site in the perfect crystal", "shift_eV": {"r²SCAN": -0.57, "HSE06": -0.61, "PBEsol": -0.49}, "shift_from_the_mean_line_of_all_its_sites_eV": {"r²SCAN": -0.55, "HSE06": -0.59, "PBEsol": -0.47}, "agreement_between_methods": "The three methods agree on the sign. They span 0.12 eV, or 22% of their mean size.", "parts_in_r²SCAN_eV": {"initial_state": 0.01, "screening": -0.58}, "alignment_and_images_included_in_r²SCAN_eV": -0.32, "reference_sites_in_r²SCAN": [{"share": 0.5, "neighbours": "6 O at 2.17 to 2.23 Å", "Bader_charge_e": 1.94, "shift_from_the_mean_eV": -0.03}, {"is_this_atom's": true, "share": 0.5, "neighbours": "6 O at 2.15 to 2.21 Å", "Bader_charge_e": 1.94, "shift_from_the_mean_eV": 0.03}]}], "structure_in_r²SCAN": {"shape": "One Li lies 0.34 Å from a 5-fold site of Zn, with 4 O at 1.92 to 2.05 Å. A 4-fold site of O is empty, 2.33 Å from the Li. The empty site of O is of kind 3 of 4, which has 1 Zn at 1.98 Å and 3 In at 2.15 to 2.17 Å in the perfect crystal.", "largest_force_eV_per_Å": 0.03, "triplet_above_the_closed_shell_at_this_structure_and_k_point_eV": 1.49, "nearest_and_most_shifted_atoms": {"columns": "atom, x, y and z (Å from the defect's middle), Bader charge (e), and initial-state shift (eV; Ga 2p, In 3d, Li 1s, O 1s and Zn 2p) from its own site in the perfect crystal, or for one of the defect's own atoms from its reference", "rows": ["Li1 0.010 0.008 1.163 +0.86 +0.39", "O2 0.074 1.928 1.228 -1.34 -0.74", "O3 1.709 -0.894 1.223 -1.34 -0.73", "O4 -1.678 -0.968 1.063 -1.34 -0.72", "In5 -1.549 -0.893 -2.067 +1.47 +0.01", "O6 0.082 0.048 3.209 -1.32 -0.50", "In7 0.001 1.824 -2.096 +1.57 +0.04", "In8 1.594 -0.917 -2.109 +1.58 +0.05", "O9 1.700 0.978 -3.183 -1.27 -0.21", "Ga10 1.700 -0.916 3.326 +1.92 -0.35", "Ga11 0.054 1.933 3.329 +1.92 -0.35", "O12 0.005 -1.941 -3.339 -1.30 -0.35", "O13 -1.682 0.972 -3.340 -1.30 -0.34", "Zn14 -1.619 -0.937 3.402 +1.33 -0.29", "Zn15 1.649 -2.806 0.826 +1.32 -0.32", "Zn16 -1.610 2.836 0.834 +1.32 -0.32", "Ga17 1.660 2.846 0.920 +1.92 -0.36", "Ga18 3.304 0.010 0.918 +1.92 -0.35"]}, "references": {"Li_Zn(-1)": "One Li lies on a 5-fold site of Zn, with 5 O at 1.95 to 2.45 Å."}, "primitive_cell_Å": ["6.6346 0.0248 0.0275", "-1.6479 2.8543 0.0000", "1.6985 0.9806 8.6074"], "supercell_matrix": [[-2, -3, 1], [0, 3, -1], [-1, -3, -1]], "nearest_image_Å": 13.2}, "run_times": ["r²SCAN relaxation in VASP, with core levels and a triplet's single point, 2 runs (167 to 168 atoms): 1,771 to 2,311 s each on 16 vCPUs (AMD EPYC, Intel Xeon).", "r²SCAN relaxation of the perfect cell in VASP, with core levels (168 atoms): 1,183 s on 16 vCPUs (AMD EPYC).", "r²SCAN single point in VASP, and its Bader charges in critic2, 3 runs (167 to 168 atoms): 760 to 2,211 s each on 16 vCPUs (AMD EPYC).", "r²SCAN single points without a core hole and with each, in VASP, from a semilocal warm-up, 4 runs (167 to 168 atoms): 2,516 to 4,838 s each on 16 vCPUs (AMD EPYC).", "HSE06 single point without a core hole, in VASP, from a semilocal warm-up, 3 runs (167 to 168 atoms): 2,458 to 3,777 s each on 16 vCPUs (AMD EPYC).", "HSE06 single point with a core hole, in VASP, from a semilocal warm-up, 10 runs (167 to 168 atoms): 2,289 to 4,315 s each on 16 vCPUs (AMD EPYC, Intel Xeon).", "PBEsol single points without a core hole and with each, in VASP, from a semilocal warm-up, 4 runs (167 to 168 atoms): 609 to 3,202 s each on 16 vCPUs (AMD EPYC, Intel Xeon).", "PBEsol single point without a core hole, in VASP, from a semilocal warm-up (168 atoms): 293 s on 16 vCPUs (AMD EPYC)."]}